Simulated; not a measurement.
{"formula": "ScRh3Al2", "space_group": "P-3m1", "property": "Bader charges", "method": {"name": "r²SCAN, with Bader's analysis of the density", "program": "our DFT code", "known_error": "In our tests on over 100 crystals, our DFT code's and VASP's mean charges of an element differed by 0.01 e in the median, and by about 0.3 e at most, in perchlorates, where our DFT code's match a calculation with all the electrons."}, "notes": ["Sites are numbered by element in the order of the structure's list, and are given only where an element's atoms differ by 0.05 e or more.", "A Bader charge is not an oxidation state: in a salt it's usually smaller, and in an alloy it also counts how the atoms share the space.", "Our own script averages the atoms' charges, and gives any maximum of the density on a bond between two like atoms of a non-metal or metalloid to those atoms.", "Electrons between the atoms, as in an electride, count as an atom's unless the density has a maximum there."], "structure": {"cell": {"a": 4.317, "c": 10.598}, "sites": [["Sc", "2d", "1/3", "2/3", 0.17], ["Rh", "2c", 0, 0, 0.2606], ["Rh", "2d", "1/3", "2/3", 0.4231], ["Rh", "2d", "1/3", "2/3", 0.9151], ["Al", "1a", 0, 0, 0], ["Al", "1b", 0, 0, 0.5], ["Al", "2d", "1/3", "2/3", 0.6629]], "relaxed_in": "r²SCAN", "starting_structure": "a calculated one from the Alexandria database"}, "values": {"mean_charges_e": {"Sc": 1.58, "Rh": -1.76, "Al": 1.85}, "charges_of_unlike_sites_e": {"Rh1": -1.76, "Rh2": -1.85, "Rh3": -1.67, "Al1": 1.64, "Al2": 2.02, "Al3": 1.86}, "mean_basin_volumes_Å3": {"Sc": 9.1, "Rh": 21.3, "Al": 6.2}}, "ground_state": {"method": "r²SCAN", "program": "our DFT code", "energy_above_hull_meV_per_atom": 6, "magnetic_order": "none"}, "run_times": {"this_property": ["Our DFT code, r²SCAN single point with Bader charges (12 atoms, 576 k-points): 36 s on 4 vCPUs (AMD EPYC)."]}}